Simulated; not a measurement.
{"formula": "Hf4NbZn3", "space_group": "P4/mmm", "property": "electric field gradients and quadrupole couplings", "method": {"name": "r²SCAN", "program": "dft", "known_error": "In our tests on 74 crystals, 83 quadrupole couplings of various elements lay typically 10% from the measured ones, and within 25% four times in five, though small ones can be far off."}, "notes": ["The gradients are for atoms at rest. Vzz is the tensor's principal value of largest size. A coupling is the size of eQVzz/h, for the isotope's tabulated quadrupole moment Q (Stone, IAEA, INDC(NDS)-0833, 2021). A site's number counts its element's sites in the structure's order.", "Spin–orbit coupling is left out, which can move the gradients at and beside Hf. In our tests it moved some heavy elements' by next to nothing, and Bi's in Bi₂Se₃ by over half."], "values": {"sites": {"Hf1": {"Vzz_1e21_V_per_m2": 1.21, "asymmetry": 0.0, "isotope": "177Hf", "quadrupole_coupling_size_MHz": 98.3, "highest_NQR_line_MHz": 21.1}, "Hf2": {"Vzz_1e21_V_per_m2": 0.78, "asymmetry": 0.0, "isotope": "177Hf", "quadrupole_coupling_size_MHz": 63.2, "highest_NQR_line_MHz": 13.5}, "Nb": {"Vzz_1e21_V_per_m2": 8.03, "asymmetry": 0.0, "Vzz_axis": "along c", "isotope": "93Nb", "quadrupole_coupling_size_MHz": 62.1, "highest_NQR_line_MHz": 10.4}, "Zn1": {"Vzz_1e21_V_per_m2": -0.2, "asymmetry": 0.0, "isotope": "67Zn", "quadrupole_coupling_size_MHz": 0.587, "highest_NQR_line_MHz": 0.176}, "Zn2": {"Vzz_1e21_V_per_m2": -0.38, "asymmetry": 0.0, "isotope": "67Zn", "quadrupole_coupling_size_MHz": 1.11, "highest_NQR_line_MHz": 0.332}}}, "structure": {"cell": {"a": 3.327, "c": 13.278}, "sites": [["Hf", "2g", 0, 0, 0.1299], ["Hf", "2g", 0, 0, 0.3776], ["Nb", "1c", 0.5, 0.5, 0], ["Zn", "1d", 0.5, 0.5, 0.5], ["Zn", "2h", 0.5, 0.5, 0.2554]], "relaxed_in": "r²SCAN", "starting_structure": "a calculated one from the Alexandria database"}, "ground_state": {"method": "r²SCAN", "program": "dft", "energy_above_hull_meV_per_atom": 41, "magnetic_order": "none"}, "notes_on_the_results": {"notes": ["By Löwdin's projections, Nb's d orbitals hold 4.52 electrons, and dxy + dx²−y² − (dxz + dyz)/2 − dz² is −0.06, with z along the axis of Vzz. These counts move charge from anions to cations, so they compare only between sites with like neighbours, and to about 0.03 electron. A positive imbalance makes Vzz more positive, but uneven p orbitals, which aren't counted, often outweigh it.", "At Hf1, Hf2, Zn1 and Zn2, a coarser mesh of k-points may change the gradient by up to a quarter, or by 0.04 × 10²¹ V/m² where it is small."]}, "run_times": {"this_property": ["r²SCAN single point with electric field gradients (8 atoms, 2,592 k-points): 25 s on 16 vCPUs (AMD EPYC).", "r²SCAN single point with electric field gradients (8 atoms, 1,350 k-points): 48 s on 4 vCPUs (AMD EPYC).", "r²SCAN single point (8 atoms, 676 k-points): 37 s on 4 vCPUs (AMD EPYC).", "Together these used 12 vCPU-minutes."]}}